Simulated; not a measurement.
{"formula": "La2RhIrAs2O2", "space_group": "P-4m2", "property": "orbital make-up of the electronic states", "method": {"name": "r²SCAN, with Löwdin's projections of the states", "program": "our DFT code", "known_error": "In our tests on 61 crystals, our DFT code and VASP agreed within 0.05 eV on a centre and 1 point on a share nine times in ten, but another choice of orbitals often changes a share by 10 to 60% of itself, and typically moves a centre by 0.1 eV, or by 0.3 for an early metal's d and 0.7 for a metal's p."}, "notes": ["Our DFT code projects the states on free atoms' orbitals, made orthogonal by Löwdin's method, and our own script averages over energy, so counts and shares are approximate.", "A shell's centre is the mean energy of the middle 80% of its filled states, over all its element's atoms, and its marks are the means around their 10% and 90% points. Its count includes its share of the bonds, so a formally empty shell has one too.", "What a shell has below the lowest energy that is counted, as in the 2s bands of N, O and F, is left out, so its count can be short.", "Energies are from the Fermi level, and states are counted down to −12 eV, or −17 for As 4s. A shell may have gaps between its marks, so its centre is a mean and needn't be a level. Weight in a distant band can pull a mark far out, and the centre too.", "Densities of states are of both spins, and are converged to about 5%, except beside narrow peaks and in dips. Those at the Fermi level are averaged over about 0.1 eV, so beside a steep edge they take in its tail.", "The rest of the states lies in shells that aren't named, such as most elements' outer s, or in no orbital, as between the atoms. Most metals' empty p shells aren't projected on, so their neighbours' counts and shares take in part of that weight.", "The d shell of La is wide enough to take in part of the neighbours' states, so its weight in the filled states and at the Fermi level can be too high.", "The f shell of La is empty in the free atom, so its count is mixed in from other states, and its weight in the filled states and at the Fermi level depends much on the projection.", "These states are calculated without spin–orbit coupling, which would split Ir 5d."], "structure": {"cell": {"a": 4.091, "c": 8.684}, "sites": [["La", "2g", 0, 0.5, 0.36], ["Rh", "1a", 0, 0, 0], ["Ir", "1b", 0.5, 0.5, 0], ["As", "2g", 0, 0.5, 0.8435], ["O", "1c", 0.5, 0.5, 0.5], ["O", "1d", 0, 0, 0.5]], "relaxed_in": "r²SCAN", "starting_structure": "a calculated one from the Open Quantum Materials Database"}, "values": {"filled_shells": {"La 5d": {"electrons_per_atom": 1.4, "centre_eV": -4.59, "lower_mark_eV": -5.7, "upper_mark_eV": -1.8}, "La 4f": {"electrons_per_atom": 0.2, "centre_eV": -3.66, "lower_mark_eV": -5.0, "upper_mark_eV": -0.8}, "Rh 4d": {"electrons_per_atom": 8.2, "centre_eV": -3.53, "lower_mark_eV": -5.8, "upper_mark_eV": -1.8}, "Ir 5d": {"electrons_per_atom": 7.8, "centre_eV": -3.78, "lower_mark_eV": -6.0, "upper_mark_eV": -1.8}, "As 4s": {"electrons_per_atom": 1.6, "centre_eV": -12.4, "lower_mark_eV": -13.2, "upper_mark_eV": -7.2}, "As 4p": {"electrons_per_atom": 3.5, "centre_eV": -4.7, "lower_mark_eV": -6.6, "upper_mark_eV": -1.6}, "O 2p": {"electrons_per_atom": 4.7, "centre_eV": -4.45, "lower_mark_eV": -5.3, "upper_mark_eV": -3.5}}, "states_at_the_fermi_level_per_eV_per_atom": 0.38, "mean_states_per_eV_per_atom_in_ranges_from_the_fermi_level": {"−1.5 to 0 eV": 0.17, "−0.3 to 0 eV": 0.25, "0 to 0.3 eV": 0.64, "0 to 1.5 eV": 0.48}, "shares_at_the_fermi_level_percent": {"Rh 4d": 25, "As 4p": 25, "Ir 5d": 25, "La 5d": 10, "La 4f": 4, "O 2p": 2, "the rest": 8}, "states_at_the_fermi_level_per_eV_per_atom_of_its_element": {"La 5d": 0.16, "La 4f": 0.066, "Rh 4d": 0.78, "Ir 5d": 0.76, "As 4s": 0.005, "As 4p": 0.38, "O 2p": 0.033}}, "ground_state": {"method": "r²SCAN", "program": "our DFT code", "energy_above_hull_meV_per_atom": 0, "magnetic_order": "none"}, "notes_on_the_results": {"notes": ["Within 1.5 eV of the Fermi level the density of states, per eV and atom and averaged over about 0.1 eV, is highest (0.74) at +0.40 eV. It stays above half of that from −0.03 to +1.03 eV. Within 1.5 eV of the Fermi level it is lowest (0.10) at the upper end of that range."]}, "run_times": {"this_property": ["Our DFT code, r²SCAN single point with density of states (8 atoms, 324 k-points, 2,048-point k-mesh for the density of states): 31 s on 16 vCPUs (AMD EPYC)."]}}